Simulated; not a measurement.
{"formula": "LiTiF5", "space_group": "C2/c", "property": "point defect", "of": {"defect": "interstitial Ti"}, "method": {"name": "r²SCAN supercell at one k-point, searched from several starting structures in PBEsol, corrected for its size, and set against HSE06's band edges", "program": "VASP 6.6.1, with our DFT code for the band edges and the permittivity, and pydefect 0.10.1 for the correction"}, "notes": ["Charges from +4 to 0 were calculated, in a supercell of 70 atoms whose images lie 10.1 Å apart. There, at one mean-value k-point, away from Γ, VASP relaxed 13 defect structures with PBEsol, and then, with r²SCAN, the best at each charge that the defect held. A relaxation stops, often at its first step in the second functional, once it is predicted to gain under 4 meV more in the first or 8 meV in the second, and that gain is counted. One that runs out of steps may have up to 50 meV left. The size correction (after Kumagai and Oba) uses a static permittivity of 5 to 26 by axis.", "Each charge's spin was chosen at a k-point that splits degenerate levels, and in PBEsol unless another came close there, so a higher one may be the true one. Only its likeliest places were calculated, so a lower one may have been missed. Only the nearest neighbours are listed, so longer bonds may be left out.", "The remaining notes are on the crystal's structure and ground state.", "The gap of a halide in r²SCAN is typically 25 to 35% too narrow, by our tests."], "caution": "Some of these results are doubtful; see the notes after them.", "structure": {"cell": {"a": 8.129, "b": 6.733, "c": 7.559, "beta": 118.66}, "sites": [["Li", "4e", 0, 0.4414, 0.25], ["Ti", "4a", 0, 0, 0], ["F", "4e", 0, 0.9296, 0.25], ["F", "8f", 0.0299, 0.2632, 0.4564], ["F", "8f", 0.2445, 0.4653, 0.861]], "relaxed_in": "r²SCAN", "starting_structure": "a calculated one from the Alexandria database"}, "values": {"stable_charges": null, "transition_levels": null, "formation_energy_with_fermi_level_at_valence_band_top_eV": null, "formation_energy_with_fermi_level_in_mid_gap_eV": null}, "ground_state": {"method": "r²SCAN", "program": "our DFT code", "energy_above_hull_meV_per_atom": 12, "magnetic_order": "none"}, "notes_on_the_results": {"notes": ["The band edges are HSE06's, by our DFT code, 6.4 eV apart. Aligned by the mean electrostatic potential, HSE06's valence-band top lies 1.05 eV below r²SCAN's, and its conduction-band bottom 0.63 eV above r²SCAN's, whose gap is 4.69 eV with the supercell's settings. Unless it is said below, a deep level stays put while those edges move, so its depth changes by that edge's shift.", "The defect's levels aren't settled, since at a charge of +4 the whole cell rearranged. Started from the same rearrangement, the perfect supercell gains nothing that matters in PBEsol, so the rearrangement is the defect's own, and reaches too far for this cell.", "The study goes on without counting those runs of the defect, so none of the numbers below is settled. As the Fermi level rises through the gap, the defect's charge goes from +4 to +3, then +2, then +1, then 0. (+4/+3) lies 3.07 eV above the valence-band top and 3.30 eV below the conduction-band bottom. (+3/+2) lies 4.24 eV above the valence-band top and 2.13 eV below the conduction-band bottom. (+2/+1) lies 4.92 eV above the valence-band top and 1.45 eV below the conduction-band bottom. (+1/0) isn't settled: at a charge of 0, a further electron may well be held like the one before it, but this method can't show by how much. It isn't known whether the defect can turn negative.", "At a charge of +4, it has 7 F at 1.87 to 2.24 Å, and 2 Li atoms have moved 1.0 to 1.3 Å away from it. At a charge of +3, with one unpaired electron and 73% of the atoms' spin on one Ti, it has 7 F at 1.95 to 2.20 Å, and one Li atom has moved 1.4 Å away from it. At a charge of +2, with two unpaired electrons and 85% of the atoms' spin on three Ti, it has 7 F at 1.98 to 2.20 Å, and one Li atom has moved 1.3 Å away from it. At a charge of +1, with three unpaired electrons and 86% of the atoms' spin on four Ti, it has 7 F at 1.97 to 2.21 Å, and one Li atom has moved 1.3 Å away from it.", "Formation energy, not settled: −1.72 eV with the Fermi level in mid-gap (−14.35 eV at the valence-band top and 4.01 eV or less at the conduction-band bottom), under the conditions of growth that favour the defect most, with a chemical potential, counted from the element at 0 K, of −5.31 eV for Ti, in equilibrium with solid TiF₄ from the Materials Project, solid Li₂TiF₆ from the Materials Project and solid Li₂Ti₄F₁₇ from our own calculations. Under the conditions that favour it least, it costs 8.45 eV more. Where the energy is below zero, the defect would form until it had moved the Fermi level. These energies put the crystal 12 meV per atom above its competing phases of other formulas, which is within the functional's error, so it is taken as level with them, which narrows the chemical potentials' range or fixes them.", "At a charge of +4 the defect can capture an electron from the conduction-band bottom, which frees 3.30 eV. Its luminescence isn't settled, since its levels aren't, so these numbers are only for information. The atoms then move, by 5.4 amu^½ Å in mass-weighted distance, and give 1.26 eV to phonons, so the emission peaks at 2.05 eV. Of that relaxation, 0.79 eV is the correction for the cell's size, mostly for the ions' polarisation beyond it. The motion and its forces are only those within the cell. By the forces that set off that motion, the phonons' mean energy is 63 meV, and so the Huang–Rhys factor is 20. That makes the band 0.66 eV wide at half its height in the cold, and 0.72 eV at 300 K. The two states' parabolas cross 0.83 eV up, which is the classical barrier to capture without light. Any error in HSE06's gap passes into these energies.", "At a charge of +4 at least one starting structure didn't settle, or rearranged the whole cell, and is left out. Where Ti has a partly filled d or f shell, its levels are less sure, since r²SCAN misplaces such a shell.", "These further numbers aren't settled. Another state at a charge of +4 isn't counted, since the whole cell rearranged. If it is counted, then by r²SCAN's own states, at +4, +3, +2, +1 and 0, (+4/+2) lies 1.66 eV below the conduction-band bottom, and (+1/0) lies 1.21 eV inside the conduction band. A carrier in a wide orbital is counted from its band edge there, and moves with it from r²SCAN to HSE06. The energy of so spread an electron depends on the cell. At its one k-point, the perfect crystal's lowest empty level lies 0.00 eV above the conduction-band bottom. The formation energy in mid-gap is then −3.72 eV, under the conditions of growth that favour the defect most."], "on_the_method": {"known_error": "This sort of defect wasn't checked systematically, but donors' levels deeper than 0.1 eV were 0.4 eV from measured ones on average, and anion vacancies' 0.6 eV; formation energies were 0.5 eV off for Schottky and Frenkel pairs, nearly all in halides, and a like calculation of neutral oxygen vacancies was 0.8 eV off."}}, "run_times": {"this_property": ["Our DFT code, r²SCAN single point (14 atoms, 63 k-points): 12 s on 4 vCPUs (Intel Xeon).", "Our DFT code, HSE06 single point with band energies (14 atoms, 32 k-points, bands at 1 k-point): 27 s on 16 vCPUs (Intel Xeon).", "Our DFT code, r²SCAN single point with band energies (14 atoms, 128 k-points, bands at 4 k-points): 10 s on 4 vCPUs (Intel Xeon).", "Our DFT code, r²SCAN DFPT Γ-point phonons, permittivity and Born charges with their ground state (14 atoms, 63 k-points, further k-points of its own for the field's response): 40 s on 16 vCPUs (Intel Xeon).", "pydefect, finite-size charge corrections, 19 runs: 2 to 4 s each on 4 vCPUs, summing to 47 s.", "Its runs, timed or not, include those on the perfect crystal, and any on an element, but not those behind its hull of competing phases."]}}